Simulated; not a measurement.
{"formula": "PtInTe", "space_group": "Pca2_1", "property": "Bader charges", "method": {"name": "r²SCAN, with Bader's analysis of the density", "program": "our DFT code", "known_error": "In our tests on over 100 crystals, our DFT code's and VASP's mean charges of an element differed by 0.01 e in the median, and by about 0.3 e at most, in perchlorates, where our DFT code's match a calculation with all the electrons."}, "notes": ["A Bader charge is not an oxidation state: in a salt it's usually smaller, and in an alloy it also counts how the atoms share the space.", "Our own script averages the atoms' charges, and gives any maximum of the density on a bond between two like atoms of a non-metal or metalloid to those atoms.", "Electrons between the atoms, as in an electride, count as an atom's unless the density has a maximum there.", "The values leave out spin–orbit coupling."], "caution": "The crystal's structure or ground state is in some doubt; see the notes after the results.", "values": {"mean_charges_e": {"Pt": -0.82, "In": 0.76, "Te": 0.06}, "mean_basin_volumes_Å3": {"Pt": 23.9, "In": 20.2, "Te": 26.6}}, "structure": {"cell": {"a": 6.737, "b": 6.259, "c": 6.703}, "sites": [["Pt", "4a", 0.0086, 0.2401, 0], ["In", "4a", 0.1516, 0.6304, 0.1417], ["Te", "4a", 0.1241, 0.1412, 0.3704]], "relaxed_in": "r²SCAN", "starting_structure": "a calculated one from the Alexandria database"}, "ground_state": {"method": "r²SCAN", "program": "our DFT code", "energy_above_hull_meV_per_atom": 110, "magnetic_order": "none"}, "notes_on_the_results": {"notes": ["The remaining notes are on the crystal's structure and ground state.", "The crystal lies 110 meV per atom above another structure of this formula, one built by analogy in space group Pbca."]}, "run_times": {"this_property": ["Our DFT code, r²SCAN single point with Bader charges (12 atoms, 336 k-points): 40 s on 16 vCPUs (Intel Xeon)."]}}